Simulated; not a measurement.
{"stack_from_the_bottom_up": "Ir(111) | 2 atomic planes of Ta(110) | Ir(111)", "subject": "The electrical resistance and the adhesion of a thin crystalline layer between two conductors, as at the floor of a via in a chip's wiring.", "series": ["Conductors on both sides of 2 atomic planes of Ta(110) (what changes is the conductor, and with it the match of the lattices)", "Films of Ta(110) between two crystals of Ir(111) (what changes is the film's thickness)"], "method": {"structure": "Plane-wave PAW r²SCAN in our DFT code, at 0 K, with a smooth cutoff centred on 570 eV and no spin–orbit coupling. The slab has 70 atoms and 38 Å², with vacuum beyond it and a dipole correction. Its crystals share one plane lattice, at which each bulk was relaxed along the normal. Each lead's outer planes keep that bulk's spacing, and the upper ones move as one block. The rest was relaxed with 20 k-points in the plane and 0.2 eV of Gaussian smearing, without spin.", "search": "The learned potentials PET-MAD-XS and PET-MAD proposed forms, in 360 relaxations and short anneals. Those varied each crystal's translation and twin, and the number of each lead's atoms at its face (by whole formula units), which come from or go to its bulk. 2 of 2 independent searches ended within 0.01 J/m² of PET-MAD's lowest. r²SCAN relaxed 3 forms, and the lowest that kept both leads' crystals whole is given. The faces, their terminations and orientation, and the repeat were chosen, and not searched. The interfaces were kept sharp, so mixing and reaction weren't tried.", "resistance": "Landauer transmission at zero bias between two semi-infinite perfect crystals, from plane-wave PAW DFT in our DFT code, in r²SCAN, PBEsol, LAK (the meta-GGA of Lebeda, Aschebrock and Kümmel) and PBEsol+SOC (with spin–orbit coupling), all on one structure. The junction's potential comes from a slab of 130 atoms, with about 15 Å or more of each crystal, k-points that span 38 Å or more, a Gaussian smearing of 0.1 eV and no search for lower electronic states. Each crystal's potential comes from a bulk run of its own. The plane waves fade out smoothly around 570 eV in r²SCAN, 330 eV in PBEsol, 570 eV in LAK and 330 eV in PBEsol+SOC. The conductance per area, G, is averaged over the electrons' energies at 300 K, with the atoms at rest, and is summed over 128 inequivalent k-points in r²SCAN, on a fixed mesh of 18×14. With G₁ and G₂ the perfect crystals' ballistic conductances, the specific resistance is 1/G − (1/G₁ + 1/G₂)/2, a formula that takes the arriving electrons' directions to be randomised. 1 fΩ m² is 10⁻¹⁵ Ω m².", "adhesion": "The work of adhesion parts two materials. A bare lead is left with a perfect, pure face, for which any atoms come from or go to its bulk, and a film stays on its other side. The stack has the same layers from both ends, so only its upper side was parted. Each half keeps the stack's plane lattice, and was shaken and relaxed by r²SCAN, with no search for reconstructions. The energies are single points with 42 k-points and 0.15 eV of smearing, extrapolated to none, each with a search for lower electronic states, which tries other magnetic orders in r²SCAN only. PBEsol and RPBE use r²SCAN's structures, scaled evenly to their own mean volume of the two leads."}, "checks_and_errors": {"resistance": "This method missed its lab check. On sharp joins of 27 pairs of elemental metals, the main method differed from the resistances measured in cold, mostly sputtered multilayers by a factor of 1.8 on average, with 16 too high, and several off by over threefold. A magnet counted by a quarter of the sum of its two spins' resistances. Without the 4 pairs that mix most in those samples the mean factor was 1.6. Where two pairs' measurements differ by over 75%, it ordered them rightly 83% of the time. Through a layer of h-BN it was many orders of magnitude under the one measurement, whose transferred sheet may not have been in clean contact. We found no usable measurement for a conducting liner, a residue or a compound's join. As a second code, SIESTA with TBtrans repeated 88 of our smaller junctions in PBEsol, on the same structures and by the same formula. Of those, 53 had a liner or residue, and 81 were drawn at random. It gave no result on 2 more. It hadn't finished 2 more. Our DFT code's whole resistance differed from SIESTA's by a median 1.9%, and by at most 17%.", "adhesion": "Works of adhesion missed our lab check, on 12 similar pairs, nearly all with Cu. Clean cells at 0 K differed from the measurements, most of which were made hot, by 99% of their size on average (10 too high).", "our_tests_of_these_stacks": "In 12 stacks, longer leads with refined k-points moved the resistance by under 4%, but by 9% through graphene. In eight, denser k-points moved the work by under 1%. Relaxing 4 Å more of each lead moved the work by up to 3%, and the resistance by up to 4% in six joins and by 5, 9 and 21% through three crystalline films. In 11 such stacks drawn at random, a search of twice the effort from another seed found a form over 0.01 J/m² lower once, by 0.08 J/m². The match matters more: Mo(001) | TiN(001) | Mo(001) had about three times the resistance and twice the adhesion with Mo[100] along TiN[110], atom for atom, as with their cube axes aligned, at 8:9 cells.", "limits": "The film has no vacancies or grain boundaries, and its atoms are at rest, so it lacks a real film's own resistivity, and its resistance needn't rise with its thickness. A real liner is often amorphous, off its formula or oxidised. A small repeat has no widely spaced misfit dislocations, and fixes the crystals' orientation and strain."}, "layers_in_r²SCAN": {"lower Ir": {"crystal": "fcc", "surface_cells": 6, "principal_strains_in_the_plane_percent": [0.4, -0.3], "strain_along_the_normal_percent": 0.0}, "Ta": {"crystal": "bcc", "surface_cells": 5, "principal_strains_in_the_plane_percent": [0.5, -0.9], "height_from_its_lowest_atom_to_its_highest_A": 2.41, "mean_and_largest_distance_of_an_atom_from_its_crystal's_site_A": [0.08, 0.11], "least_angle_between_its_closest_rows_and_those_of_the_crystal_below_deg": 19}, "upper Ir": {"crystal": "fcc", "surface_cells": 6, "principal_strains_in_the_plane_percent": [0.4, -0.3], "strain_along_the_normal_percent": 0.0, "least_angle_between_its_closest_rows_and_those_of_the_crystal_below_deg": 19, "orientation": "the lower lead's, turned by 180° about the normal"}, "atoms_added_to_the_lower_and_the_upper_lead's_perfect_face": [0, 0]}, "resistance": {"by_method": {"r²SCAN": {"specific_resistance_fOhm_m2": 1.39, "conductance_per_fOhm_m2": 0.5216, "perfect_crystal's_ballistic_conductance_per_fOhm_m2": 1.9, "percent_of_channels_reflected": 72.5, "change_in_the_resistance_on_every_other_k_point_percent": 0.0}, "PBEsol": {"specific_resistance_fOhm_m2": 1.29, "conductance_per_fOhm_m2": 0.5534, "perfect_crystal's_ballistic_conductance_per_fOhm_m2": 1.92, "percent_of_channels_reflected": 71.1, "change_in_the_resistance_on_every_other_k_point_percent": 0.5}, "LAK": {"specific_resistance_fOhm_m2": 1.5, "conductance_per_fOhm_m2": 0.4909, "perfect_crystal's_ballistic_conductance_per_fOhm_m2": 1.86, "percent_of_channels_reflected": 73.6, "change_in_the_resistance_on_every_other_k_point_percent": -0.1}, "PBEsol+SOC": {"specific_resistance_fOhm_m2": 1.41, "conductance_per_fOhm_m2": 0.5091, "perfect_crystal's_ballistic_conductance_per_fOhm_m2": 1.8, "percent_of_channels_reflected": 71.8, "change_in_the_resistance_on_every_other_k_point_percent": -0.1}}, "range_across_methods_as_percent_of_their_mean": 15.3, "what_it_adds_to_a_via_of_10_by_10_nm_in_r²SCAN_ohm": 13.9}, "adhesion": {"Ta | upper Ir": {"work_of_adhesion_J_m2": {"r²SCAN": 5.83, "PBEsol": 5.85, "RPBE": 4.97}, "work_functions_of_the_parted_faces_in_r²SCAN_eV": {"lower half": 4.94, "upper half": 5.56}}}, "the_last_work_in_two_codes_by_r²SCAN_on_the_relaxation's_k_points_J_m2": {"VASP": 5.85, "our DFT code": 5.83}, "with_copper_for_comparison": {"Cu(111) | 2 atomic planes of Ta(110) | Cu(111)": {"specific_resistance_fOhm_m2": {"r²SCAN": 1.63, "PBEsol": 1.44, "LAK": 1.9}, "work_of_adhesion_J_m2": {"r²SCAN": 3.52, "PBEsol": 3.63, "RPBE": 2.79}}}, "bonds_and_charges_in_r²SCAN": {"lower Ir | Ta": {"spacing_of_the_two_first_layers_A": 2.3, "their_ranges_of_heights_A": [0.16, 0.06], "pairs_of_the_two_materials": {"Ir-Ta": {"shortest_A": 2.51, "within_3.43_A": {"per_nm2": 46.8, "mean_A": 2.93}}}, "atoms_at_the_interface": {"lower Ir": {"Ir": {"atoms": 6, "mean_bader_charge_e": -0.43}}, "Ta": {"Ta": {"atoms": 5, "mean_bader_charge_e": 0.52}}}}, "Ta | upper Ir": {"spacing_of_the_two_first_layers_A": 2.3, "their_ranges_of_heights_A": [0.06, 0.16], "pairs_of_the_two_materials": {"Ta-Ir": {"shortest_A": 2.51, "within_3.43_A": {"per_nm2": 44.2, "mean_A": 2.9}}}, "atoms_at_the_interface": {"Ta": {"Ta": {"atoms": 5, "mean_bader_charge_e": 0.52}}, "upper Ir": {"Ir": {"atoms": 6, "mean_bader_charge_e": -0.43}}}}, "the leads' deeper relaxed planes": {"lower Ir": {"Ir": {"atoms": 12, "mean_bader_charge_e": 0.0}}, "upper Ir": {"Ir": {"atoms": 12, "mean_bader_charge_e": 0.0}}}, "net_bader_charge_e_per_nm2": {"lower Ir": -6.7, "Ta": 13.5, "upper Ir": -6.8}}, "structure": {"about": "The relaxed slab. Its first 12 atoms and its next 12 are perfect crystal, which the lower and the upper lead continue.", "cell_A": [[5.4519, 0.0, 0.0], [1.4045, 7.0578, 0.0], [0.0, 0.0, 38.0]], "atoms_A": [["Ir", 5.461, 3.131, 8.719], ["Ir", 4.112, 5.484, 8.719], ["Ir", 1.358, 0.779, 8.719], ["Ir", 2.735, 3.131, 8.719], ["Ir", 1.386, 5.484, 8.719], ["Ir", 4.084, 0.779, 8.719], ["Ir", 4.1, 3.914, 6.5], ["Ir", 2.751, 6.267, 6.5], ["Ir", 5.45, 1.562, 6.5], ["Ir", 1.374, 3.914, 6.5], ["Ir", 5.477, 6.267, 6.5], ["Ir", 2.724, 1.562, 6.5], ["Ir", 6.152, 6.654, 29.028], ["Ir", 2.049, 4.302, 29.028], ["Ir", 3.398, 1.949, 29.028], ["Ir", 3.426, 6.654, 29.028], ["Ir", 4.775, 4.302, 29.028], ["Ir", 0.672, 1.949, 29.028], ["Ir", 3.387, 0.379, 31.246], ["Ir", 6.14, 5.085, 31.246], ["Ir", 2.038, 2.732, 31.246], ["Ir", 0.661, 0.379, 31.246], ["Ir", 3.414, 5.085, 31.246], ["Ir", 4.763, 2.732, 31.246], ["Ir", 4.076, 0.825, 15.436], ["Ir", 2.749, 3.217, 15.357], ["Ir", 1.302, 5.514, 15.478], ["Ir", 1.431, 0.765, 15.389], ["Ir", 5.51, 3.071, 15.318], ["Ir", 4.072, 5.441, 15.419], ["Ir", 2.738, 1.591, 13.127], ["Ir", 1.371, 3.942, 13.128], ["Ir", 5.457, 6.292, 13.136], ["Ir", 5.476, 1.534, 13.117], ["Ir", 4.133, 3.904, 13.118], ["Ir", 2.746, 6.259, 13.164], ["Ir", 1.373, 2.352, 10.914], ["Ir", 5.474, 4.712, 10.915], ["Ir", 2.708, -0.002, 10.916], ["Ir", 4.105, 2.345, 10.914], ["Ir", 2.75, 4.7, 10.913], ["Ir", 6.847, 7.043, 10.914], ["Ta", 0.272, 0.914, 17.669], ["Ta", 2.801, 2.196, 17.677], ["Ta", 5.182, 3.786, 17.7], ["Ta", 2.334, 5.061, 17.726], ["Ta", 4.74, 6.528, 17.706], ["Ta", 4.357, 1.533, 20.021], ["Ta", 1.311, 2.999, 20.042], ["Ta", 3.698, 4.444, 20.078], ["Ta", 6.23, 5.725, 20.071], ["Ta", 1.757, 0.258, 20.047], ["Ir", 4.849, 4.288, 22.359], ["Ir", 0.634, 1.906, 22.327], ["Ir", 3.473, 6.594, 22.429], ["Ir", 2.042, 4.348, 22.312], ["Ir", 3.314, 1.979, 22.267], ["Ir", 6.164, 6.74, 22.392], ["Ir", 3.441, 5.056, 24.63], ["Ir", 4.759, 2.724, 24.582], ["Ir", 0.692, 0.37, 24.628], ["Ir", 6.155, 5.114, 24.62], ["Ir", 2.018, 2.757, 24.611], ["Ir", 3.382, 0.407, 24.619], ["Ir", 2.07, 5.868, 26.833], ["Ir", 3.407, 3.508, 26.833], ["Ir", 4.761, 1.165, 26.834], ["Ir", 4.789, 5.875, 26.833], ["Ir", 6.125, 3.521, 26.83], ["Ir", 2.034, 1.177, 26.831]]}, "run_times": ["r²SCAN relaxation of a bulk crystal, in our DFT code, 2 runs (1 atoms): 6 to 7 s each on 8 vCPUs (AMD EPYC).", "r²SCAN relaxation of the bulk crystals on their common plane lattice, in our DFT code (1 atoms): 123 s on 8 vCPUs (AMD EPYC).", "search for the stack's forms with the learned potentials PET-MAD-XS and PET-MAD, 2 runs (70 atoms): 346 to 435 s each on 16 vCPUs (AMD EPYC, Intel Xeon).", "r²SCAN relaxation of the stack, in our DFT code, 3 runs (70 atoms): 835 to 1,544 s each on 16 vCPUs (Intel Xeon).", "r²SCAN single point, in our DFT code, 3 runs (30 to 70 atoms): 454 to 3,628 s each on 16 vCPUs (AMD EPYC, Intel Xeon).", "r²SCAN relaxation of one of the parted halves, in our DFT code, 2 runs (30 to 40 atoms): 58 to 119 s each on 16 vCPUs (AMD EPYC).", "PBEsol relaxation of a bulk crystal, in our DFT code (1 atoms): 5 s on 8 vCPUs (AMD EPYC).", "PBEsol single point, in our DFT code, 3 runs (30 to 70 atoms): 303 to 835 s each on 16 vCPUs (AMD EPYC, Intel Xeon).", "RPBE relaxation of a bulk crystal, in our DFT code (1 atoms): 5 s on 8 vCPUs (AMD EPYC).", "RPBE single point, in our DFT code, 3 runs (30 to 70 atoms): 518 to 1,206 s each on 16 vCPUs (AMD EPYC, Intel Xeon).", "r²SCAN transmission in our DFT code (130 atoms): 68 s on one H100.", "PBEsol transmission in our DFT code (130 atoms): 51 s on one H100.", "LAK transmission in our DFT code (130 atoms): 66 s on one H100.", "PBEsol+SOC transmission in our DFT code (130 atoms): 227 s on one H100."]}